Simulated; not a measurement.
{"formula": "CuZn2InSe4", "space_group": "I-42m", "property": "point defect", "of": {"defect": "F on Se's site"}, "method": {"name": "HSE06 supercell at one k-point, with the atoms held where r²SCAN left them after a search in PBEsol, and corrected for its size", "program": "VASP 6.6.1, with our DFT code for the band gap and the permittivities, and pydefect 0.10.1 for the correction", "known_error": "Twenty donors' levels were 0.13 eV from measured ones on average, but the eight deeper than 0.1 eV were 0.3 off and the worst 1.2."}, "notes": ["Charges from +1 to −1 were calculated, in a supercell of 48 atoms whose images lie 10.7 Å apart. There, at one mean-value k-point, away from Γ, VASP relaxed nine defect structures with PBEsol, and then, with r²SCAN, the best at each charge that the defect held. A relaxation stops, often at its first step in the second functional, once it is predicted to gain under 4 meV more in the first or 8 meV in the second, and that gain is counted. One that runs out of steps may have up to 50 meV left. The size correction (after Kumagai and Oba) uses a static permittivity of 11.0 to 11.2 by axis.", "Only the nearest neighbours are listed, so longer bonds may be left out.", "The remaining notes are on the crystal's structure and ground state.", "r²SCAN puts Cu's and Ag's filled d levels too high, so such a compound's gap is typically 0.6 to 1.1 eV too narrow, and can close."], "caution": "Some of these results are doubtful; see the notes after them.", "values": {"host_band_gap_eV": 1.43}, "structure": {"cell": {"a": 5.735, "c": 11.497}, "sites": [["Cu", "2a", 0, 0, 0], ["Zn", "4d", 0, 0.5, 0.25], ["In", "2b", 0, 0, 0.5], ["Se", "8i", 0.2356, 0.2356, 0.1284]], "relaxed_in": "r²SCAN", "starting_structure": "a calculated one from the Materials Project"}, "ground_state": {"method": "r²SCAN", "program": "our DFT code", "energy_above_hull_meV_per_atom": 5, "magnetic_order": "none"}, "notes_on_the_results": {"notes": ["VASP then ran HSE06 on three of the defect's structures and on the perfect cell, with the atoms held. Those are the states that were stable in r²SCAN or might become so, and the hybrid hasn't tested any other charge. The valence-band top is the perfect cell's highest level, moved by r²SCAN's step from its k-point to the true top, and the gap of 1.4 eV is HSE06's by our DFT code.", "As the Fermi level rises through the gap, the defect's charge seems to go from +1 to −1. (+1/−1) isn't settled: at a charge of 0, not every starting structure settled in the search for a distortion that traps its electron. Whatever that state's energy, the charges +1 and −1 cross 1.31 eV above the valence-band top and 0.12 eV below the conduction-band bottom, so the donor level is at least that deep. The charge of −1 may not be stable at all, since the state at a charge of 0 may lie lower.", "Counting from the valence-band top, the study from r²SCAN's energies, in the same gap, has (+1/−1) at 1.13 eV.", "At a charge of +1, it has 1 Zn at 2.06 Å and 1 In at 2.16 Å, where Se had 1 Cu at 2.41 Å, 2 Zn at 2.47 Å and 1 In at 2.60 Å (of which 1 Cu is now 3.59 Å away and 1 Zn is now 3.34 Å away), and lies 0.8 Å off the site. At a charge of −1, it has 2 Zn at 2.02 Å and 1 In at 2.72 Å, where Se had 1 Cu at 2.41 Å, 2 Zn at 2.47 Å and 1 In at 2.60 Å (of which 1 Cu is now 3.36 Å away), and lies 1.2 Å off the site, and one In atom has moved 1.1 Å towards the defect's site.", "Not every starting structure settled in the search for a distortion that traps an electron at a charge of +1, so a lower state at a charge of 0 may have been missed.", "These further numbers aren't settled. By HSE06's own states, at +1, 0 and −1, (+1/0) lies 0.05 eV inside the conduction band."]}, "run_times": {"this_property": ["Our DFT code, r²SCAN single point (8 atoms, 75 k-points): 10 s on 4 vCPUs (AMD EPYC).", "Our DFT code, HSE06 single point (8 atoms, 75 k-points): 33 s on 16 vCPUs (AMD EPYC).", "Our DFT code, r²SCAN single point with band energies (8 atoms, 5×5×5 k-mesh, bands at 4 k-points): 12 s on 4 vCPUs (AMD EPYC).", "Our DFT code, r²SCAN DFPT Γ-point phonons, permittivity and Born charges with their ground state (8 atoms, 200 k-points, further k-points of its own for the field's response): 70 s on 16 vCPUs (AMD EPYC).", "pydefect, finite-size charge corrections, 14 runs: 2 to 3 s each on 4 vCPUs, summing to 29 s.", "Its runs, timed or not, include those on the perfect crystal, and the semilocal search for the defect's structures."]}}